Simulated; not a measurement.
{"formula": "CaAg2In3", "space_group": "Immm", "property": "orbital make-up of the electronic states", "method": {"name": "r²SCAN, with Löwdin's projections of the states", "program": "our DFT code", "known_error": "In our tests on 61 crystals, our DFT code and VASP agreed within 0.05 eV on a centre and 1 point on a share nine times in ten, but another choice of orbitals often changes a share by 10 to 60% of itself, and typically moves a centre by 0.1 eV, or by 0.3 for an early metal's d and 0.7 for a metal's p."}, "notes": ["Our DFT code projects the states on free atoms' orbitals, made orthogonal by Löwdin's method, and our own script averages over energy, so counts and shares are approximate.", "A shell's centre is the mean energy of the middle 80% of its filled states, over all its element's atoms, and its marks are the means around their 10% and 90% points. Its count includes its share of the bonds, so a formally empty shell has one too.", "Energies are from the Fermi level, and states are counted down to −12 eV, or −17 for In 5s and In 5p. A shell may have gaps between its marks, so its centre is a mean and needn't be a level. Weight in a distant band can pull a mark far out, and the centre too.", "Densities of states are of both spins, and are converged to about 5%, except beside narrow peaks and in dips. Those at the Fermi level are averaged over about 0.1 eV, so beside a steep edge they take in its tail.", "The rest of the states lies in shells that aren't named, such as most elements' outer s, or in no orbital, as between the atoms. Most metals' empty p shells aren't projected on, so their neighbours' counts and shares take in part of that weight.", "The empty d shell of Ca is projected on for the shares, and not for the counts.", "The d shell of Ca is wide enough to take in part of the neighbours' states, so its weight at the Fermi level can be too high.", "These states are calculated without spin–orbit coupling, which would split In 5p."], "structure": {"cell": {"a": 4.573, "b": 8.623, "c": 14.39}, "sites": [["Ca", "4i", 0, 0, 0.3729], ["Ag", "4g", 0, 0.3419, 0], ["Ag", "4j", 0.5, 0, 0.199], ["In", "4h", 0, 0.3374, 0.5], ["In", "8l", 0, 0.2026, 0.1751]], "relaxed_in": "r²SCAN", "starting_structure": "a calculated one from the Alexandria database"}, "values": {"filled_shells": {"Ag 4d": {"electrons_per_atom": 9.8, "centre_eV": -5.21, "lower_mark_eV": -5.9, "upper_mark_eV": -4.4}, "In 5s": {"electrons_per_atom": 1.3, "centre_eV": -5.36, "lower_mark_eV": -8.0, "upper_mark_eV": -1.4}, "In 5p": {"electrons_per_atom": 2.3, "centre_eV": -2.76, "lower_mark_eV": -6.6, "upper_mark_eV": -0.4}}, "states_at_the_fermi_level_per_eV_per_atom": 0.4, "mean_states_per_eV_per_atom_in_ranges_from_the_fermi_level": {"−1.5 to 0 eV": 0.42, "−0.3 to 0 eV": 0.44, "0 to 0.3 eV": 0.34, "0 to 1.5 eV": 0.37}, "shares_at_the_fermi_level_percent": {"In 5p": 57, "Ca 3d": 17, "In 5s": 8, "Ag 4d": 4, "the rest": 14}, "states_at_the_fermi_level_per_eV_per_atom_of_its_element": {"Ca 3d": 0.41, "Ag 4d": 0.049, "In 5s": 0.065, "In 5p": 0.45}}, "ground_state": {"method": "r²SCAN", "program": "our DFT code", "energy_above_hull_meV_per_atom": 53, "magnetic_order": "none"}, "notes_on_the_results": {"notes": ["Within 1.5 eV of the Fermi level the density of states, per eV and atom and averaged over about 0.1 eV, is highest (0.47) at +1.05 eV. Within 1.5 eV of the Fermi level it is lowest (0.29) at +0.50 eV."]}, "run_times": {"this_property": ["Our DFT code, r²SCAN single point with density of states, 2 runs (12 atoms, 8×8×8 k-mesh, 15×15×15 k-mesh for the density of states): 75 to 81 s each on 16 vCPUs (AMD EPYC).", "Of these, the runs added for the analysis of the shells (methods run: r²SCAN) used 20 vCPU-minutes.", "Of these, the runs added for the analysis of the Fermi level (methods run: r²SCAN) used 22 vCPU-minutes.", "A calculation may also rest on runs that weren't added for it."]}}